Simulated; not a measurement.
{"formula": "Cs3Np3ZrSe8", "space_group": "R-3m", "property": "relaxed structure and formation energy", "method": {"name": "r²SCAN+rVV10", "program": "dft", "known_error": "On compounds of Pa to Cm in our tests, with or without rVV10, it missed over 50 measured formation enthalpies by 0.07 to 0.08 eV per atom and 147 volumes by 2.2% on average."}, "notes": ["A learned potential took the relaxation's first steps, and DFT finished it. No distortion of lower symmetry was looked for, except any that an order of spins or orbitals brings, so the crystal may be unstable against one.", "The values with spin–orbit coupling rest on a further run, with no atom moved and the spins started along c. All the others leave it out. With Pa to Cm we haven't tested the coupling's effect on the formation energy against measurement, and it can differ much between functionals and between programs.", "The hull is built from a list of measured and predicted phases of these elements, in the same method. Most of those were relaxed by a learned potential and then loosely by DFT, which in a few left the potential's cell as it was.", "In our tests the cohesive energies of 22 transition metals missed by 0.4 eV per atom on average, and a compound carries its elements' errors in proportion.", "In our tests the cohesive energies of Th to Cm missed by up to 1 eV per atom.", "A label such as Se1 counts that element's sites, in the structure's order.", "The formation energy is relative to bcc Cs, α-Np, ω-Zr (lower in r²SCAN+rVV10 than its usual form) and trigonal Se.", "Our list of phases has no other structure of this formula, so none was compared.", "A partly filled 5f shell has several states in r²SCAN, and a calculation can end in one that is up to 0.1 eV per atom above the lowest, with another gap and another ranking of the magnetic orders.", "The moments on neptunium are the spins alone, without the orbital moment, which opposes the spin and is usually as large or larger. The real moments on neptunium, and their order, may be quite different, or they may vanish.", "Neptunium has no stable isotope, so this crystal is radioactive.", "Its two gaps alone don't show whether spin–orbit coupling has inverted the bands.", "With spin–orbit coupling a gap in r²SCAN+rVV10 is usually too narrow, unless the bands are inverted, so it needn't be nearer the real one than the gap without.", "r²SCAN+rVV10 can choose the wrong magnetic order, or give one to a crystal that really has none."], "caution": "Some of these results are doubtful; see the notes after them.", "values": {"formation_energy_eV_per_atom": -1.756, "energy_above_hull_meV_per_atom": null, "cohesive_energy_eV_per_atom": 4.73, "band_gap_eV": 0.36, "gap_is_direct": true, "least_direct_gap_eV": 0.36, "density_g_per_cm3": 5.86, "volume_Å3_per_atom": 34.6, "magnetic_order": "ferromagnetic", "kind_of_order_is_decided_in_this_method": false, "net_moment_μB_per_formula_unit": 12.0, "formation_energy_with_spin_orbit_eV_per_atom": -1.717, "band_gap_with_spin_orbit_eV": 0.09, "dimensions_of_bonding": 3, "is_polar": false, "nearest_neighbours_Å": {"Zr–Se": 2.74, "Np–Se": 2.92, "Cs–Se": 3.57}, "neighbours": {"Cs": "6 Se (2 at 3.57 and 4 at 3.58 Å)", "Np": "6 Se (2 at 2.92 and 4 at 2.94 Å) [NpSe₆ octahedron, angles 81 to 99°]", "Zr": "6 Se at 2.74 Å [ZrSe₆ octahedron]", "Se1": "3 Np at 2.92 Å and 3 Cs at 3.57 Å", "Se2": "1 Zr at 2.74 Å, 2 Np at 2.94 Å and 2 Cs at 3.58 Å"}, "lowest_mixture_of_other_formulas": null, "energy_above_that_mixture_meV_per_atom": null}, "structure": {"cell": {"a": 8.422, "c": 25.349}, "sites": [["Cs", "9d", 0.5, 0, 0.5], ["Np", "9e", 0.5, 0, 0], ["Zr", "3a", 0, 0, 0], ["Se", "6c", 0, 0, 0.2698], ["Se", "18h", 0.156, 0.844, 0.0604]], "relaxed_in": "r²SCAN+rVV10", "before_relaxation": {"source": "a calculated one from the Alexandria database", "space_group": "R-3m", "cell": {"a": 8.357, "c": 25.648}, "sites": [["Cs", "9d", 0.5, 0, 0.5], ["Np", "9e", 0.5, 0, 0], ["Zr", "3a", 0, 0, 0], ["Se", "6c", 0, 0, 0.2713], ["Se", "18h", 0.1593, 0.8407, 0.06]]}}, "notes_on_the_results": {"notes": ["Through its 6 Se, Np shares edges with 4 Np and 2 Zr. Through its 6 Se, Zr shares edges with 6 Np. That count leaves out Cs.", "The magnetic order is undecided, since the lowest states are too close to rank with confidence.", "The gap depends on the order: in r²SCAN+rVV10 and on the same k-points, another state, with opposed spins and no net moment, has a gap that is 0.09 eV wider.", "The band gap is direct, at Γ. Both edges of the gap belong to the majority spin. r²SCAN puts the filled 5f levels of neptunium too high and the empty ones too low, so the real gap may be much wider than r²SCAN's.", "A run with spin–orbit coupling can settle in several states, so it was started both afresh and from the saved density of a run without the coupling. The start from the density gives the values with the coupling, since it ended 41 meV per Np atom below the fresh start, which had no gap, or one under 0.05 eV. These starts can't rule out a still lower state. Each run that read the density was on the DFT code, and its time includes a repeat of the run that saved it."]}, "run_times": {"relaxation_and_ground_state": ["The learned potential PET-OMat, first guess at the structure, which DFT may not use (15 atoms): 12 s on 4 vCPUs (AMD EPYC).", "r²SCAN+rVV10 single point (15 atoms, 25 k-points, spin-polarised): 8.1 min on 4 vCPUs (Intel Xeon).", "r²SCAN+rVV10 single point, 9 runs (spin-polarised): from 91 s (15 atoms, 50 k-points, light settings) to 14 min (30 atoms, 32 k-points, light settings) on 16 vCPUs (Intel Xeon), summing to 66 min.", "r²SCAN+rVV10 single point, 2 runs (spin-polarised, light settings): 8.2 min (30 atoms, 32 k-points) and 29 min (60 atoms, 16 k-points) on 32 vCPUs (Intel Xeon).", "r²SCAN+rVV10 relaxation, with its SCF unconverged (15 atoms, 50 k-points, spin-polarised): 3.6 min on 16 vCPUs (Intel Xeon).", "r²SCAN+rVV10 relaxation (15 atoms, 50 k-points, spin-polarised, 6 steps): 14 min on 16 vCPUs (Intel Xeon).", "r²SCAN+rVV10 single point with band energies, 3 runs (15 atoms, spin-polarised): from 3.0 min (25 k-points, bands at 11 k-points) to 6.8 min (98 k-points, bands at 48 k-points) on 16 vCPUs (Intel Xeon), summing to 16 min.", "r²SCAN+rVV10+SOC single point with band energies, 2 runs (15 atoms, 25 k-points, bands at 11 k-points): 4.7 to 12 min each on 16 vCPUs (Intel Xeon).", "r²SCAN+rVV10+SOC single point with band energies (15 atoms, 25 k-points, with a search for the band edges over many further k-points): 81 min on 4 vCPUs (Intel Xeon).", "Together these used 57 vCPU-hours."]}}